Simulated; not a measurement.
{"formula": "LiBa4U3O12", "space_group": "Im-3m", "property": "relaxed structure and formation energy", "method": {"name": "r²SCAN+U (U = 1 eV on uranium)", "program": "dft", "known_error": "On oxides and halides of Ce and uranium in our tests, it missed measured formation enthalpies by 0.04 eV per atom on average."}, "notes": ["A learned potential took the relaxation's first steps, and DFT finished it. No distortion of lower symmetry was looked for, except any that an order of spins or orbitals brings, so the crystal may be unstable against one.", "The values with spin–orbit coupling rest on a further run, with no atom moved and the spins started along c. All the others leave it out.", "The hull is built from a list of measured and predicted phases of these elements, in the same method. Most of those were relaxed by a learned potential and then loosely by DFT, which in a few left the potential's cell as it was.", "The energies of the metals with a U, and of O₂, F₂ and Cl₂, each have a shift that is fitted to measured formation enthalpies.", "A label such as O1 counts that element's sites, in the structure's order.", "The formation energy is relative to bcc Li, bcc Ba, uranium's fitted energy and O₂'s fitted energy.", "The moments on uranium are the spins alone, without the orbital moment, which opposes the spin and is usually as large or larger. The real moments on uranium, and their order, may be quite different, or they may vanish.", "Uranium has no stable isotope, so this crystal is radioactive.", "The formation energy isn't corrected for spin–orbit coupling.", "In our tests on UO₂, CeO₂ and CeF₃, the gap in r²SCAN+U was about 1 to 3 eV too narrow (against the measured gaps in Chen and Kaltsoyannis, J. Phys. Chem. C 126, 11426, 2022; Lukens et al., Chemical Science, 2023; and Itoh et al., Journal of Luminescence, 2009).", "With spin–orbit coupling a gap in r²SCAN+U is usually too narrow, so it needn't be nearer the real one than the gap without.", "r²SCAN+U can choose the wrong magnetic order, or give one to a crystal that really has none."], "caution": "Some of these results are doubtful; see the notes after them.", "structure": {"cell": {"a": 8.721}, "sites": [["Li", "2a", 0, 0, 0], ["Ba", "8c", 0.25, 0.25, 0.25], ["U", "6b", 0, 0.5, 0.5], ["O", "12d", 0.25, 0, 0.5], ["O", "12e", 0.2665, 0, 0]], "relaxed_in": "r²SCAN+U (U = 1 eV on uranium)", "before_relaxation": {"source": "a calculated one from the Alexandria database", "space_group": "Im-3m", "cell": {"a": 8.776}, "sites": [["Li", "2a", 0, 0, 0], ["Ba", "8c", 0.25, 0.25, 0.25], ["U", "6b", 0, 0.5, 0.5], ["O", "12d", 0.25, 0, 0.5], ["O", "12e", 0.2672, 0, 0]]}}, "values": {"formation_energy_eV_per_atom": -3.356, "energy_above_hull_meV_per_atom": 8, "band_gap_eV": 2.53, "density_g_per_cm3": 7.32, "volume_Å3_per_atom": 16.58, "magnetic_order": "antiferromagnetic", "kind_of_order_is_decided_in_this_method": true, "net_moment_μB_per_formula_unit": 0.0, "band_gap_with_spin_orbit_eV": 2.06, "dimensions_of_bonding": 3, "is_polar": false, "nearest_neighbours_Å": {"U–O": 2.04, "Li–O": 2.32, "Ba–O": 3.08}, "neighbours": {"Li": "6 O at 2.32 Å [LiO₆ octahedron]", "Ba": "12 O (6 at 3.08 and 6 at 3.09 Å) [BaO₁₂ cuboctahedron]", "U": "6 O (2 at 2.04 and 4 at 2.18 Å) [UO₆ octahedron]", "O1": "2 U at 2.18 Å (180° apart) and 4 Ba at 3.08 Å", "O2": "1 U at 2.04 Å, 1 Li at 2.32 Å and 4 Ba at 3.09 Å"}, "shortest_distances_of_other_pairs_Å": {"Li–Ba": 3.78, "Ba–U": 3.78}, "lowest_mixture_of_other_formulas": [{"formula": "Ba2U2O7", "space_group": "Imma", "share_of_atoms": 0.642, "formation_energy_eV_per_atom": -3.538, "structure_is_from": "the Materials Project"}, {"formula": "Ba3UO6", "space_group": "P2_1/c", "share_of_atoms": 0.167, "formation_energy_eV_per_atom": -3.296, "structure_is_by_analogy": true}, {"formula": "Ba2UO4", "space_group": "Pbam", "share_of_atoms": 0.117, "formation_energy_eV_per_atom": -3.29, "structure_is_from": "Alexandria"}, {"formula": "Li2O", "space_group": "Fm-3m", "share_of_atoms": 0.075, "formation_energy_eV_per_atom": -2.031, "structure_is_from": "the Materials Project"}], "energy_above_that_mixture_meV_per_atom": -1}, "notes_on_the_results": {"notes": ["One compound that might be among its lowest competing phases, Ba₁₇U₁₁O₄₂ (from the Materials Project, space group P-1, with 70 atoms in its primitive cell), went uncalculated, so the energy above the hull may be too low.", "Through its 6 O, Li shares faces with 8 Ba, and corners with 6 U. Through its 12 O, Ba shares faces with 2 Li, 6 Ba and 6 U, and corners with 12 Ba. Through its 6 O, U shares faces with 8 Ba, and corners with 2 Li and 4 U (U–O–U 180°).", "The crystal lies 8 meV per atom above another structure of this formula, one built by analogy with a form of LiBa₄Ta₃O₁₂, in space group P6_3mc. That structure has a formation energy of −3.365 eV per atom and 16.3 Å³ per atom, and is listed with 40 atoms in its primitive cell. On its own mesh of k-points, that structure's gap is 2.3 eV in r²SCAN+U (a full calculation may find another magnetic order, and a gap that differs by about 1 eV).", "Occupations of the f shells' natural orbitals, out of 1 for each spin, with U = 1 eV on uranium: U, majority 0.99, 0.33, 0.20 × 2, 0.09 × 2, 0.06 and minority 0.26, 0.16 × 2, 0.09 × 2, 0.06, 0.00. These 5f orbitals are found without spin–orbit coupling, which would mix them, so the real states are combinations of them.", "The electrons with a U may settle in several states, and this is the lowest that a search found in this cell.", "Whether the band gap is direct is left open, since the calculated cell, of 40 atoms, is nearly 8 copies of a smaller one, whose bands it folds together.", "Its band edges weren't searched for again with spin–orbit coupling, so its gap with that may be too wide."]}, "run_times": {"relaxation_and_ground_state": ["The learned potential PET-OMat, first guess at the structure, which DFT may not use (20 atoms): 5 s on 4 vCPUs (AMD EPYC).", "r²SCAN+U single point, 12 runs: from 8 s (20 atoms, 3×3×3 k-mesh, light settings) to 74 s (20 atoms, 108 k-points, spin-polarised) on 4 vCPUs (Intel Xeon), summing to 8.0 min.", "r²SCAN+U single point, 2 runs (spin-polarised): 37 s (20 atoms, 108 k-points) and 76 s (40 atoms, 54 k-points) on 16 vCPUs (Intel Xeon).", "r²SCAN+U search for the lowest filling of the orbitals, 2 runs (spin-polarised, light settings): 30 s (40 atoms, 4 k-points) and 69 s (20 atoms, 2×2×2 k-mesh) on 4 vCPUs (Intel Xeon).", "r²SCAN+U relaxation (20 atoms, 3×3×3 k-mesh, spin-polarised, 5 steps): 65 s on 4 vCPUs (Intel Xeon).", "r²SCAN+U single point with band energies, 3 runs (40 atoms, spin-polarised): from 32 s (3×3×3 k-mesh, bands at 10 k-points) to 94 s (54 k-points, bands at 17 k-points) on 16 vCPUs (Intel Xeon), summing to 3.6 min.", "r²SCAN+U+SOC single point with band energies (40 atoms, 3×3×3 k-mesh, bands at 10 k-points): 15 min on 16 vCPUs (Intel Xeon).", "Together these used 6.1 vCPU-hours."]}}